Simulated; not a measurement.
{"formula": "Ag6ZnGa2", "space_group": "C2/m", "property": "plasma frequency and Fermi velocity", "method": {"name": "r²SCAN", "program": "The DFT code and BoltzTraP2 26.3.1", "known_error": "In our tests on 28 metals, its plasma frequencies missed the measured ones by 13% in the median and were mostly too high, most of all in the magnets Fe and FeSn, at 1.7 and 2.6 times the measured."}, "notes": ["BoltzTraP2 interpolated the bands from 2858 irreducible k-points. The sums over the Fermi surface are at 300 K, without spin–orbit coupling. The plasma frequency is Drude's, unscreened. All electrons are taken to have one mean free path λ, which isn't calculated. Correlations that make electrons heavier are left out."], "values": {"plasma_frequency_eV": 6.82, "rms_fermi_velocity_1e5_m_per_s": 11.1, "resistivity_times_mean_free_path_1e-16_ohm_m2": 12.2, "lowest_plasma_frequency_eV": 6.11, "highest_plasma_frequency_eV": 7.22, "resistivity_times_mean_free_path_along_best_axis_1e-16_ohm_m2": 10.8, "resistivity_times_mean_free_path_along_worst_axis_1e-16_ohm_m2": 15.0}, "structure": {"cell": {"a": 9.757, "b": 4.598, "c": 8.178, "beta": 125.28}, "sites": [["Ag", "4i", 0.2058, 0, 0.883], ["Ag", "4i", 0.3218, 0, 0.3332], ["Ag", "4i", 0.4459, 0, 0.7824], ["Zn", "2a", 0, 0, 0], ["Ga", "4i", 0.1107, 0, 0.4485]], "relaxed_in": "r²SCAN", "starting_structure": "a calculated one from the Alexandria database"}, "ground_state": {"method": "r²SCAN", "program": "dft", "energy_above_hull_meV_per_atom": 48, "magnetic_order": "none"}, "notes_on_the_results": {"notes": ["The plasma frequency is 7.22 eV along b, 7.07 at 2° from the normal to the ab plane and 6.11 at 2° from a, with a root mean square of 6.82. On their own k-mesh, these sums have 0.24 states per eV and atom at the Fermi level.", "The resistivity times λ is 10.8 × 10⁻¹⁶ Ω m² along b, 11.7 at 2° from the normal to the ab plane and 15.0 at 2° from a, with a harmonic mean of 12.2."]}, "run_times": {"this_property": ["r²SCAN single point with band energies, 9 runs (9 atoms, 324 k-points): from 13 s (bands at 320 k-points) to 26 s (bands at 953 k-points) on 16 vCPUs (AMD EPYC), summing to 3.0 min.", "BoltzTraP2, band interpolation and Boltzmann transport, 4 runs (9 atoms, 5 bands): from 11 s (143 irreducible k-points) to 52 s (2,858 irreducible k-points) on 4 vCPUs (AMD EPYC), summing to 89 s.", "Together these used 54 vCPU-minutes."]}}